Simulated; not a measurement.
{"formula": "Ga2GeO5", "space_group": "Cmcm", "property": "point defect", "of": {"defect": "Ga on Ge's site"}, "method": {"name": "HSE06 supercell at one k-point, with the atoms held where r²SCAN left them after a search in PBEsol, and corrected for its size", "program": "VASP 6.6.1, with our DFT code for the band gap and the permittivities, and pydefect 0.10.1 for the correction", "known_error": "This sort of defect wasn't checked systematically, but donors' levels deeper than 0.1 eV were 0.3 eV from measured ones on average, and anion vacancies' 0.5 eV; it binds localised holes less deeply than our study in r²SCAN, by up to 2 eV in the widest gaps."}, "notes": ["Charges from +3 to −1 were calculated, in a supercell of 80 atoms whose images lie 9.6 Å apart. There, at one mean-value k-point, away from Γ, VASP relaxed 14 defect structures with PBEsol, and then, with r²SCAN, the best at each charge that the defect held. A relaxation stops, often at its first step in the second functional, once it is predicted to gain under 4 meV more in the first or 8 meV in the second, and that gain is counted. One that runs out of steps may have up to 50 meV left. The size correction (after Kumagai and Oba) uses a static permittivity of 10 to 36 by axis.", "This Ga has no valence electron left to give once the defect's charge is −1, so at +1 the further holes are on the host's atoms. Only the nearest neighbours are listed, so longer bonds may be left out.", "The remaining notes are on the crystal's structure and ground state.", "The gap in r²SCAN is typically 20 to 30% too narrow, by our tests."], "caution": "Some of these results are doubtful; see the notes after them.", "values": {"host_band_gap_eV": 4.55, "stable_charges": [2, 1, -1], "transition_levels": [{"charges": "+2/+1", "above_valence_band_eV": 0.83, "below_conduction_band_eV": 3.72}, {"charges": "+1/-1", "above_valence_band_eV": 1.25, "below_conduction_band_eV": 3.29}]}, "structure": {"cell": {"a": 3.65, "b": 9.767, "c": 9.594}, "sites": [["Ga", "8f", 0, 0.133, 0.0678], ["Ge", "4c", 0, 0.8149, 0.25], ["O", "4c", 0, 0.2566, 0.25], ["O", "8f", 0, 0.0549, 0.6157], ["O", "8f", 0, 0.3112, 0.589]], "relaxed_in": "r²SCAN", "starting_structure": "a calculated one from the Alexandria database"}, "ground_state": {"method": "r²SCAN", "program": "our DFT code", "energy_above_hull_meV_per_atom": 56, "magnetic_order": "none"}, "notes_on_the_results": {"notes": ["VASP then ran HSE06 on five of the defect's structures and on the perfect cell, with the atoms held. Those are the states that were stable in r²SCAN or might become so, and the hybrid hasn't tested any other charge. The valence-band top is the perfect cell's highest level, moved by r²SCAN's step from its k-point to the true top, and the gap of 4.5 eV is HSE06's by our DFT code.", "As the Fermi level rises through the gap, the defect's charge goes from +2 to +1, then −1. (+2/+1) lies 0.83 eV above the valence-band top and 3.72 eV below the conduction-band bottom. (+1/−1) lies 1.25 eV above the valence-band top and 3.29 eV below the conduction-band bottom. It takes more than one electron at once (negative U), and there the charge 0 lies 0.53 eV higher.", "Counting from the valence-band top, the study from r²SCAN's energies, in the same gap, has (+2/+1) at 0.81 eV; (+1/0) unsettled at 0.98 eV; (0/−1) at 1.37 eV. That study's energy at a charge of 0 isn't plain r²SCAN's, whose self-interaction tends to spread a carrier. The trapped hole's energy is taken from its orbital, as calculated in the same structure without that carrier.", "At a charge of −1, it has 6 O at 1.86 to 2.06 Å, where Ge had 6 O at 1.81 to 1.98 Å. At a charge of +1, it has 6 O at 1.92 to 1.96 Å, where Ge had 6 O at 1.81 to 1.98 Å, and two O have formed a bond of 1.52 Å. At a charge of +2, with one unpaired electron and 93% of the atoms' spin on two O, it has 6 O at 1.88 to 2.11 Å, where Ge had 6 O at 1.81 to 1.98 Å, and lies 0.3 Å off the site, and 2 O atoms have moved 0.7 Å off their sites, and two O have formed a bond of 1.36 Å.", "At a charge of +2, HSE06 leaves a force of 1.8 eV/Å, net of any in the perfect cell, on an atom, so that state might gain up to some tenths of an eV by relaxing. With self-interaction taken out, the study in r²SCAN traps a hole 1.37 eV from the valence-band top, at a charge of 0. Methods can differ by half an eV or more on such a carrier, even on one structure.", "In the study in r²SCAN, the last hole at a charge of +2 is bound hardly more deeply, if at all, than one that traps itself in the perfect crystal, which gains 0.74 eV with its self-interaction avoided. So it may belong or pass to the host, and that charge may not be stable. HSE06 often makes so wide a gap too narrow, by a few tenths of an eV or, in the widest, by over 2 eV, so levels may lie further from one edge or both than is given, and one just inside the true gap may be missed."]}, "run_times": {"this_property": ["Our DFT code, r²SCAN single point (16 atoms, 81 k-points): 7 s on 4 vCPUs (AMD EPYC).", "Our DFT code, HSE06 single point with band energies (16 atoms, 30 k-points, bands at 3 k-points): 43 s on 16 vCPUs (AMD EPYC).", "Our DFT code, r²SCAN single point with band energies (16 atoms, 108 k-points, bands at 4 k-points): 9 s on 4 vCPUs (AMD EPYC).", "Our DFT code, r²SCAN DFPT Γ-point phonons, permittivity and Born charges with their ground state (16 atoms, 81 k-points, further k-points of its own for the field's response): 37 s on 16 vCPUs (AMD EPYC).", "pydefect, finite-size charge corrections, 24 runs: 2 to 4 s each on 4 vCPUs (AMD EPYC), summing to 80 s.", "Its runs, timed or not, include those on the perfect crystal, and the semilocal search for the defect's structures."]}}